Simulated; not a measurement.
{"formula": "Cs4Ag3F10", "space_group": "I4/mmm", "property": "plasma frequency and Fermi velocity", "method": {"name": "r²SCAN", "program": "The DFT code and BoltzTraP2 26.3.1", "known_error": "In our tests on 28 metals, its plasma frequencies missed the measured ones by 13% in the median and were mostly too high, most of all in the magnets Fe and FeSn, at 1.7 and 2.6 times the measured."}, "notes": ["BoltzTraP2 interpolated the bands from 198 irreducible k-points. The sums over the Fermi surface are at 300 K, without spin–orbit coupling. The plasma frequency is Drude's, unscreened. All electrons are taken to have one mean free path λ, which isn't calculated. Correlations that make electrons heavier are left out.", "These are the figures of the magnetic order that is given, and can change much with that order.", "The remaining notes are on the crystal's structure and ground state.", "Without a U, r²SCAN can turn an insulating oxide or halide with moments into a metal.", "r²SCAN can give a metal moments that are too large, or that the real one lacks, and can choose the wrong order."], "caution": "Some of these results are doubtful; see the notes after them.", "structure": {"cell": {"a": 4.452, "c": 32.085}, "sites": [["Cs", "4e", 0, 0, 0.298], ["Cs", "4e", 0, 0, 0.4322], ["Ag", "2a", 0, 0, 0], ["Ag", "4e", 0, 0, 0.1366], ["F", "4c", 0, 0.5, 0], ["F", "4e", 0, 0, 0.0694], ["F", "4e", 0, 0, 0.2041], ["F", "8g", 0, 0.5, 0.1367]], "relaxed_in": "r²SCAN", "starting_structure": "a calculated one from the Alexandria database"}, "values": {"plasma_frequency_eV": 2.26, "rms_fermi_velocity_1e5_m_per_s": 4.03, "resistivity_times_mean_free_path_1e-16_ohm_m2": 39.6, "lowest_plasma_frequency_eV": 0.08, "highest_plasma_frequency_eV": 2.77, "resistivity_times_mean_free_path_along_best_axis_1e-16_ohm_m2": 26.4, "resistivity_times_mean_free_path_along_worst_axis_1e-16_ohm_m2": null, "spin_polarisation_of_current_percent": -28}, "ground_state": {"method": "r²SCAN", "program": "dft", "energy_above_hull_meV_per_atom": 12, "magnetic_order": "ferromagnetic", "kind_of_order_is_decided_in_this_method": false}, "notes_on_the_results": {"notes": ["The plasma frequency is 2.77 eV in the ab plane and 0.08 along c, with a root mean square of 2.26.", "The resistivity times λ is 26.4 × 10⁻¹⁶ Ω m² in the ab plane and 29000 along c, with a harmonic mean of 39.6. A product of over 999 isn't given as a value, since it is only rough, and the k-mesh's noise can make it far too low.", "The mean plasma frequency is 1.36 eV for the majority spin and 1.81 eV for the minority spin, which add in squares. In these sums the two spins have 0.10 and 0.12 states per eV and atom, with root-mean-square velocities of 3.59 and 4.36 × 10⁵ m/s. With one relaxation time, the current's spin polarisation is 28%, in favour of the minority spin.", "A plasma frequency under 0.2 eV may be mostly the k-mesh's noise.", "The remaining notes are on the crystal's structure and ground state.", "Learned potentials relaxed some other structures of this formula and put them higher, and DFT didn't calculate them, so one may still be lower.", "The magnetic order is undecided, since the lowest states are too close to rank with confidence."]}, "run_times": {"this_property": ["r²SCAN single point with band energies, 5 runs (17 atoms, 288 k-points, spin-polarised): from 20 s (bands at 35 k-points) to 75 s (bands at 320 k-points) on 16 vCPUs, summing to 3.8 min.", "BoltzTraP2, band interpolation and Boltzmann transport, 3 runs (17 atoms, 10 bands): from 3 s (35 irreducible k-points) to 3 s (198 irreducible k-points) on 4 vCPUs (Intel Xeon), summing to 9 s.", "Together these used 62 vCPU-minutes."]}}